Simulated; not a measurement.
{"formula": "PbTa4O11", "space_group": "R32", "property": "electric field gradients and quadrupole couplings", "method": {"name": "r²SCAN", "program": "dft", "known_error": "In our tests on 74 crystals, 83 quadrupole couplings of various elements lay typically 10% from the measured ones, and within 25% four times in five, though small ones can be far off."}, "notes": ["The gradients are for atoms at rest. Vzz is the tensor's principal value of largest size. A coupling is the size of eQVzz/h, for the isotope's tabulated quadrupole moment Q (Stone, IAEA, INDC(NDS)-0833, 2021). A site's number counts its element's sites in the structure's order.", "Spin–orbit coupling is left out, which can move the gradients at and beside Pb and Ta. In our tests it moved some heavy elements' by next to nothing, and Bi's in Bi₂Se₃ by over half.", "We haven't compared a gradient at Pb with measurement, so the known error doesn't cover it.", "The remaining notes are on the crystal's structure and ground state.", "In a wide-gap oxide of Ti, V, Nb, Ta, Mo or W, the gap in r²SCAN is typically 0 to 15% below the measured edge of absorption, by our tests."], "structure": {"cell": {"a": 6.245, "c": 36.943}, "sites": [["Pb", "6c", 0, 0, 0.082], ["Ta", "6c", 0, 0, 0.2506], ["Ta", "9d", 0.3683, 0, 0], ["Ta", "9e", 0.6429, 0, 0.5], ["O", "6c", 0, 0, 0.1562], ["O", "6c", 0, 0, 0.3434], ["O", "9d", 0.7511, 0, 0], ["O", "9e", 0.2439, 0, 0.5], ["O", "18f", 0.0257, 0.2687, 0.2811], ["O", "18f", 0.0518, 0.7718, 0.7817]], "relaxed_in": "r²SCAN", "starting_structure": "a measured one from the Crystallography Open Database"}, "values": {"sites": {"Pb": {"Vzz_1e21_V_per_m2": 3.24, "asymmetry": 0.0}, "Ta1": {"Vzz_1e21_V_per_m2": -5.19, "asymmetry": 0.0, "isotope": "181Ta", "quadrupole_coupling_size_MHz": 398, "highest_NQR_line_MHz": 85.3}, "Ta2": {"Vzz_1e21_V_per_m2": 36.0, "asymmetry": 0.44, "isotope": "181Ta", "quadrupole_coupling_size_MHz": 2756, "highest_NQR_line_MHz": 579}, "Ta3": {"Vzz_1e21_V_per_m2": 28.5, "asymmetry": 0.43, "isotope": "181Ta", "quadrupole_coupling_size_MHz": 2183, "highest_NQR_line_MHz": 459}, "O1": {"Vzz_1e21_V_per_m2": -1.85, "asymmetry": 0.0, "Vzz_axis": "along c", "isotope": "17O", "quadrupole_coupling_size_MHz": 1.15, "highest_NQR_line_MHz": 0.344}, "O2": {"Vzz_1e21_V_per_m2": -2.52, "asymmetry": 0.0, "Vzz_axis": "along c", "isotope": "17O", "quadrupole_coupling_size_MHz": 1.56, "highest_NQR_line_MHz": 0.468}, "O3": {"Vzz_1e21_V_per_m2": 2.91, "asymmetry": 0.62, "Vzz_axis": "at right angles to c", "isotope": "17O", "quadrupole_coupling_size_MHz": 1.8, "highest_NQR_line_MHz": 0.507}, "O4": {"Vzz_1e21_V_per_m2": 2.85, "asymmetry": 0.12, "Vzz_axis": "at 14° to its shortest bond (to Ta)", "isotope": "17O", "quadrupole_coupling_size_MHz": 1.76, "highest_NQR_line_MHz": 0.528}, "O5": {"Vzz_1e21_V_per_m2": -2.1, "asymmetry": 0.31, "Vzz_axis": "at 73° to its shortest bond (to Ta)", "isotope": "17O", "quadrupole_coupling_size_MHz": 1.3, "highest_NQR_line_MHz": 0.383}, "O6": {"Vzz_1e21_V_per_m2": -2.41, "asymmetry": 0.4, "Vzz_axis": "at right angles to c", "isotope": "17O", "quadrupole_coupling_size_MHz": 1.49, "highest_NQR_line_MHz": 0.435}}}, "ground_state": {"method": "r²SCAN", "program": "dft", "energy_above_hull_meV_per_atom": 0, "magnetic_order": "none"}, "notes_on_the_results": {"notes": ["By Löwdin's projections, O2's p orbital along the axis of Vzz holds 1.70 electrons, and the two across it 1.62 each on average; O3's p orbital along the axis of Vzz holds 1.60 electrons, and the two across it 1.69 each on average; O4's p orbital along the axis of Vzz holds 1.59 electrons, and the two across it 1.68 each on average. These counts move charge from anions to cations, so they compare only between sites with like neighbours, and to about 0.03 electron. In our tests an imbalance of under 0.2 electron followed the gradient poorly.", "The remaining notes are on the crystal's structure and ground state.", "The crystal's relaxation began in space group R3 with 32 atoms in the primitive cell, and ended within 0.03 Å of the higher symmetry of space group R32."]}, "run_times": {"this_property": ["r²SCAN single point with electric field gradients (32 atoms, 100 k-points): 19 s on 16 vCPUs (AMD EPYC).", "r²SCAN single point (32 atoms, 100 k-points): 23 s on 16 vCPUs (AMD EPYC).", "Together these used 11 vCPU-minutes."]}}